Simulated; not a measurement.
{"series": "Substitutional O at the 30° Shockley partial in diamond-cubic elements", "what_changes": "the host", "about": "These values are gathered from the members' own records, and the series may have further members that aren't given here. A pair of members is compared in the methods that have both. The methods disagree on it if two put it in opposite orders, each by more than any stated margin, and it's otherwise too close to tell if one is within that margin. Signs are counted likewise. A percentage is null where the mean size is within the margin. Agreement between methods doesn't show that they're right.", "quantities": [{"quantity": "the binding energy at the best place found, with the Fermi level at mid-gap unless a note says otherwise, in eV (positive for attraction)", "methods_and_checks": ["Plane-wave PAW DFT, on periodic arrays of dislocations 1 to 4 nm apart. r²SCAN relaxed the structures, and the other methods are single points. This kind of calculation missed its small check against measurements. In Si, r²SCAN binds neutral O 44% and neutral B 90% more strongly than measured, and neutral Au 53% more weakly, though measurements average over sites. A weaker check of sites, mostly against images of nitride alloys, passed with 9 of 10: in eight cases in GaN, AlN and diamond (four from one experiment) r²SCAN puts the solute on the observed side of the core, as its size alone would, and in GaN it picks the dislocation that gathers more Al, but not the one that gathers more Mg. Binding energies in other hosts, and the charge levels, are unchecked."], "members": [{"member": "diamond", "r²SCAN": 3.29, "HSE06": 3.34, "dielectric-dependent r²SCAN hybrid": 3.25}, {"member": "Si", "r²SCAN": 1.65, "HSE06": 1.78, "dielectric-dependent r²SCAN hybrid": 1.73}], "agreement": {"margin": 0.03, "all methods": {"on_each_member's_sign": {"agree": 2, "disagree": 0}, "on_each_pair's_order": {"agree": 1, "disagree": 0}}, "HSE06 against r²SCAN": {"on_each_member's_sign": {"agree": 2, "disagree": 0}, "on_each_pair's_order": {"agree": 1, "disagree": 0}, "mean_difference": 0.09, "mean_absolute_difference_as_percent_of_the_mean_size": 3.6, "mean_absolute_difference_in_changes_between_members_as_percent_of_their_mean_size": 4.9}, "dielectric-dependent r²SCAN hybrid against r²SCAN": {"on_each_member's_sign": {"agree": 2, "disagree": 0}, "on_each_pair's_order": {"agree": 1, "disagree": 0}, "mean_difference": 0.02, "mean_absolute_difference_as_percent_of_the_mean_size": 2.4, "mean_absolute_difference_in_changes_between_members_as_percent_of_their_mean_size": 7.3}}}]}